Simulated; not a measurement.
{"formula": "CoNi", "space_group": "Pmmn", "property": "magnetocrystalline anisotropy and orbital moments", "method": {"name": "r²SCAN with spin–orbit coupling, in the projected form, by second variation, summed by tetrahedra, without the spins' canting", "program": "dft", "known_error": "On 20 ferromagnetic metals in our tests, given their measured structures and orders, it had the measured easy direction for 16 and the anisotropy constant within a factor of two for 10, but another order can reverse its sign. r²SCAN has no unique form for spins that can tilt. On 60 random magnets with small cells, in the DFT code but with smearing, older PAW data and coarser k-meshes, the spin–orbit part in its multicollinear form, which we trust less, differed from the projected form's by a median of 21%, and had the other sign for 6."}, "notes": ["The anisotropy field is 2K/M, the magnetic hardness is √(K/μ₀M²), and the bound on the energy product is for a coercivity as large as that field.", "The anisotropy is for 0 K, and includes the dipolar energy. We haven't tested the orbital moments against measurements.", "An element's sites are numbered as they come in the structure.", "The remaining notes are on the crystal's structure and ground state.", "r²SCAN puts the magnetic metals Cr, Fe and Co too low in energy beside many of their compounds, so one that has been made can seem unstable, most of all where that element is among its competing phases.", "r²SCAN can give a metal moments that are too large, or that the real one lacks, and can choose the wrong order."], "structure": {"origin_choice": 2, "cell": {"a": 4.008, "b": 7.489, "c": 4.233}, "sites": [["Co", "2a", 0.25, 0.25, 0.0762], ["Co", "4e", 0.25, 0.081, 0.5758], ["Ni", "2b", 0.25, 0.75, 0.5795], ["Ni", "4e", 0.25, 0.583, 0.0759]], "relaxed_in": "r²SCAN", "starting_structure": "a calculated one from the Alexandria database"}, "values": {"anisotropy_constant_MJ_per_m3": 0.37, "anisotropy_energy_meV_per_magnetic_atom": 0.024, "easy_axis": "a", "hard_axis": "c", "direction_is_clear_of_the_k_point_error": true, "anisotropy_field_T": 0.65, "magnetic_hardness_parameter": 0.48, "bound_on_the_energy_product_kJ_per_m3": 397, "spin_magnetisation_T": 1.42, "orbital_moments_μB": {"spins along a": {"Co1": 0.076, "Co2": 0.078, "Ni1": 0.044, "Ni2": 0.043}, "spins along b": {"Co1": 0.075, "Co2": 0.075, "Ni1": 0.043, "Ni2": 0.044}}}, "measured": ["Measured on Co0.5Ni0.5 (alloy, Fm-3m): magnetic anisotropy constant -0.0108 MJ/m³ (293 K, K1; composition in %).", "Measured on NiCo (Fm-3m): saturation moment per atom 1.2 μB (extrapolated to 0 K and infinite field, magnetic induction).", "Measured on Co0.5Ni0.5 (alloy, fcc, Fm-3m): saturation moment per atom 1.173 μB (298 K)."], "ground_state": {"method": "r²SCAN", "program": "dft", "energy_above_hull_meV_per_atom": 13, "magnetic_order": "ferromagnetic"}, "notes_on_the_results": {"notes": ["Spin–orbit coupling is added to the collinear state by second variation. In r²SCAN the spin moments within atomic spheres are Co1 2.03, Co2 2.00, Ni1 0.77, Ni2 0.78 μB. The magnetic atoms are taken to be those of Co1, Co2, Ni1 and Ni2.", "The easiest direction is a. Spins along b cost 0.0241 meV per magnetic atom more, and along c, the hardest, 0.0491. The barrier between the first two is K = 0.365 MJ/m³, to within about 0.039 from the k-points and how they are summed.", "In meV per magnetic atom, the energy along b less that along a is made of +0.0299 from spin–orbit coupling in second variation with smearing, −0.0040 from removing the smearing and −0.0018 from the dipolar fields between the atoms (without a sample's shape). Half the change in each element's spin–orbit energy is Co +0.0186, Ni +0.0115. That splits what two elements cause together equally between them, and would add up to the first part if second order were exact.", "Orbital moments are means over a site's atoms, projected on orthogonalised (Löwdin) atomic orbitals, in second variation, and positive where parallel to the atom's spin.", "The dipolar part is summed over the spin density of the run without spin–orbit coupling. It leaves out each atom's field on itself, taking an atom to be all the points that lie nearest to it. With touching spheres as the atoms, it would be −0.0017 meV per magnetic atom, in place of −0.0018.", "In its projected form, r²SCAN sees the spin density only along the direction that is being tested, so a tilt of the spins away from that direction has no exchange field. Symmetry lets the spins cant when they lie along some of these directions. The projected form leaves out the energy of that canting, which can exceed the whole anisotropy, and reverse its sign.", "The finest k-mesh has 3,240 points. The directions' energies are summed on it by tetrahedra, which have no smearing but converge more slowly with the k-mesh. The density, the spin and orbital moments and the elements' shares have a Gaussian smearing of 0.1 eV. The PAW data and the cutoff, of 561 eV, are the defaults of the DFT code.", "The remaining notes are on the crystal's structure and ground state.", "The crystal lies 13 meV per atom above another structure of this formula, one from our own calculations in space group Pmma."]}, "run_times": {"this_property": ["r²SCAN single point (12 atoms, 405 k-points, spin-polarised): 45 s on 8 vCPUs (Intel Xeon).", "NumPy and SciPy, dipolar sum over the spin density: 8 s on 8 vCPUs (Intel Xeon).", "r²SCAN single point with force-theorem magnetic anisotropy, continued from the converged state (12 atoms, 405 k-points, 3,240-point k-mesh for the non-self-consistent bands, spin-polarised): 11 min on 8 vCPUs (Intel Xeon).", "Together these used 94 vCPU-minutes."]}}